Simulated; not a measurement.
{"formula": "Pb3O4", "space_group": "P4_2/mbc", "property": "relaxed structure and ground state", "method": {"name": "AM05", "program": "VASP 6.6.1", "in_general": "The crystal is relaxed with density functional theory in VASP, a plane-wave PAW code, using AM05, a GGA functional, with spin. DFT starts from a learned potential's guess (PET-MAD or PET-OMat) where that lies near the starting structure, and from the starting structure too where the guess goes far. A few collinear magnetic orders are tried wherever a moment survives, and the relaxation keeps the starting symmetry unless such an order lowers it. All this is at 0 K, for perfectly ordered crystals, without zero-point energy, spin–orbit coupling, a Hubbard U or long-range dispersion forces. VASP gives the energies, forces and stresses, and our own optimiser moves the atoms and the cell, with the stress corrected for the finite cutoff.", "caveats": ["Spin–orbit coupling, which is left out, may narrow or close this gap. In our tests on 186 insulators with lead, pooled over methods from PBE and r²SCAN to hybrids and G₀W₀, it took 0.3 eV off the gap in the median, and up to 1.4."]}, "structure": {"cell": {"a": 8.925, "c": 6.692}, "sites": [["Pb", "4d", 0, 0.5, 0.25], ["Pb", "8h", 0.1452, 0.1664, 0], ["O", "8g", 0.329, 0.829, 0.25], ["O", "8h", 0.0936, 0.6346, 0]], "relaxed_in": "AM05", "starting_structure": "a measured one from the Crystallography Open Database", "before_relaxation": {"space_group": "P4_2/mbc", "cell": {"a": 8.811, "c": 6.563}, "sites": [["Pb", "4d", 0, 0.5, 0.25], ["Pb", "8h", 0.14, 0.163, 0], ["O", "8g", 0.329, 0.829, 0.25], ["O", "8h", 0.096, 0.637, 0]]}}, "values": {"volume_Å3_per_atom": 19.04, "density_g_per_cm3": 8.54, "band_gap_eV": 1.21, "least_direct_gap_eV": 1.28, "magnetic_order": "none"}, "measured": ["Measured at 293 K: a = 8.811 Å and c = 6.563 Å (Gavarri and Weigel, Journal of Solid State Chemistry, 1975; COD 9012124). The relaxed volume is 4.6% larger. In the measured cell, the relaxed fractional coordinates put every atom within 0.06 Å of its measured place."], "notes_on_the_results": {"notes": ["Relaxed Pb₃O₄: space group P4_2/mbc, 28 atoms in the primitive cell, 19.04 Å³ per atom, 8.54 g/cm³", "Neighbours: Pb1 has 6 O (2 at 2.16 and 4 at 2.22 Å) [PbO₆ octahedron, angles 82 to 99°]. Pb2 has 4 O (2 at 2.23, 1 at 2.35 and 1 at 2.77 Å) [PbO₄, all to one side, with angles of 70, 89, 97 and 147°]. O1 has 3 Pb (1 at 2.16 and 2 at 2.23 Å). O2 has 4 Pb (2 at 2.22, 1 at 2.35 and 1 at 2.77 Å). The shortest Pb–Pb distance is 3.35 Å.", "Elemental O couldn't be calculated in AM05, so there is no formation energy.", "Magnetism: no moments survive from a start with parallel spins.", "Band gap (AM05): 1.21 eV, indirect, from M to Γ. The least direct gap is 1.28 eV, at Γ. Spin–orbit coupling, which is left out, may narrow or close this gap. In our tests on 186 insulators with lead, pooled over methods from PBE and r²SCAN to hybrids and G₀W₀, it took 0.3 eV off the gap in the median, and up to 1.4."]}, "run_times": {"this_calculation": ["VASP, AM05 single point, 2 runs (28 atoms): 2.2 min (54 k-points) and 2.3 min (8 k-points, spin-polarised, light settings) on 32 vCPUs.", "The learned potential PET-OMat, finite-difference Hessian to precondition DFT's relaxation (28 atoms): 14 s on 4 vCPUs (Intel Xeon).", "VASP, AM05 relaxation (28 atoms, 8 k-points, 4 steps): 3.0 min on 32 vCPUs (Intel Xeon).", "VASP, AM05 single point with band energies (28 atoms, 16 k-points, bands at 34 k-points): 7.2 min on 32 vCPUs (AMD EPYC).", "Together these used 7.9 vCPU-hours."]}}